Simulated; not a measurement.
{"formula": "RbBe2(BO3)F2", "space_group": "R-3c", "property": "refractive index and optical absorption", "method": {"name": "r²SCAN by independent particles, moved to HSE06's gap, without excitons, local fields, phonons or spin–orbit coupling", "program": "dft", "known_error": "In our tests on 54 crystals with direct gaps over 1.2 eV, it missed the refractive index measured below the gap by 3% on average, while Abbe numbers were about a quarter too high, and absorption near the edge was often only half the measured."}, "notes": ["The onsets share the error of HSE06's gap. In our tests on 19 crystals other than halides to which it gave over 6 eV, HSE06 missed the measured gap, mostly an edge of absorption, by 0.65 eV on average, and was usually too narrow.", "The remaining notes are on the crystal's structure and ground state.", "The gap in r²SCAN is typically 20 to 30% too narrow, by our tests."], "values": {"refractive_index_at_long_wavelengths": 1.47, "electronic_permittivity": 2.15, "refractive_index_at_589_nm": 1.47, "refractive_index_at_589_nm_by_polarisation": {"across c": 1.49, "along c": 1.45}, "birefringence_at_long_wavelengths": 0.041, "birefringence_at_589_nm": 0.043, "abbe_number": 100, "onset_of_direct_absorption_at_1_per_μm_eV": 8.6, "onset_above_band_gap_eV": 0.67, "onset_of_direct_absorption_at_10_per_μm_eV": 9.7, "direct_absorption_at_589_nm_per_μm": 0, "efficiency_of_an_ideal_solar_cell_0.5_μm_thick_by_direct_absorption_percent": 0.0}, "measured": ["Measured on RbBe2BO3F2 (R32): size of the birefringence 0.0751 (single crystal, at 546 nm).", "Measured on RbBe2BO3F2 (R32): size of the birefringence 0.078 (at 400 nm).", "Measured on RbBe2BO3F2 (R32): size of the birefringence 0.08 (single crystal, at 200 nm)."], "structure": {"cell": {"a": 4.442, "c": 39.535}, "sites": [["Rb", "6b", 0, 0, 0], ["Be", "12c", 0, 0, 0.0976], ["B", "6a", 0, 0, 0.25], ["O", "18e", 0.3087, 0, 0.25], ["F", "12c", 0, 0, 0.1362]], "relaxed_in": "r²SCAN", "starting_structure": "a calculated one from the Open Quantum Materials Database"}, "ground_state": {"method": "r²SCAN", "program": "dft", "energy_above_hull_meV_per_atom": 0, "magnetic_order": "none"}, "notes_on_the_results": {"notes": ["Every transition is moved up by 1.18 eV, which makes the least direct gap 7.93 eV, as in HSE06. That is also its band gap.", "The transition across r²SCAN's least direct gap, at Γ, is weak: its Kane energy 2|p|²/m is 0.15 eV, as a mean over polarisations (0.23 across c and 0.00 along c). That is summed over the 2 transitions within about 0.03 eV of the lowest. The first transition at that point whose mean Kane energy is 1 eV or more lies 0.65 eV higher.", "Direct absorption that is under 1 per μm, but can still matter in a thick piece, begins at the least direct gap of 7.93 eV.", "Some polarisation reaches 1 per μm at 8.58 eV, and at 9.42 eV all of them do, a spread of 0.84 eV. By axis, it is first reached at 8.58 eV across c and 9.42 eV along c.", "Up to 15 eV, the mean ε₂, smoothed, has peaks of 2.3 at 10.0 eV, 1.5 at 11.2 eV, 1.5 at 12.9 eV and 1.8 at 13.8 eV."]}, "run_times": {"this_property": ["HSE06 single point with band energies (18 atoms, 25 k-points, bands at 3 k-points): 14 s on 16 vCPUs (AMD EPYC).", "r²SCAN single point with independent-particle optics, 2 runs (18 atoms, 100 k-points): 10 s (1 k-point for the optics, 39 empty bands) and 2.0 min (58 empty bands) on 4 vCPUs (AMD EPYC).", "Together these used 12 vCPU-minutes."]}}